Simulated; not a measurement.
{"material": "Cu3Al", "structure_type": "space group Fm-3m", "space_group": "Fm-3m (225)", "method": "Plane-wave PAW DFT, on a perfect, fully ordered crystal. r²SCAN, PBEsol and RPBE each relaxed it at 0 K within its space group, and searched its primitive cell for a lower electronic or magnetic state. Each keeps its own lattice. The main method is r²SCAN, whose lattice and moments any further method takes, with no such search. Spin–orbit coupling is left out unless it's named. The linearised Boltzmann equation was solved with harmonic phonons and their couplings from density-functional perturbation theory. It leaves out thermal expansion, anharmonicity, defects, and scattering by other electrons or by spins. A mean resistivity is that of the mean conductivity. A mean free path is the Fermi surface's ρλ over the resistivity, unless it's weighted by the current.", "lab_check": "This method missed its lab check. At room temperature the main method differed from the measured phonon-limited resistivities of 10 compounds by a factor of 1.6 on average (7 too low). Studies of one compound can differ by 70%. It differed from 16 less certain values, most of which include defects' resistance, by a factor of 1.9 on average (15 too low).", "conventional_cell_by_method": {"r²SCAN": {"a_A": 5.7813}, "PBEsol": {"a_A": 5.7674}, "RPBE": {"a_A": 5.9156}}, "primitive_cell_in_r²SCAN": {"vectors_A": [[0.0, 2.8906, 2.8906], [2.8906, 0.0, 2.8906], [2.8906, 2.8906, 0.0]], "fractional_sites": [["Cu", 0.0, 0.0, 0.0], ["Cu", 0.25, 0.25, 0.25], ["Cu", 0.75, 0.75, 0.75], ["Al", 0.5, 0.5, 0.5]]}, "doubts": ["Some of these results are doubtful; see the notes after them."], "by_method": {"r²SCAN": {"resistivity_uohm_cm": {"295 K": 4.28, "373 K": 5.49, "673 K": 10.1}, "at_295_K": {"mean_free_path_nm": 16.7, "current_weighted_mean_free_path_nm": 17.4}, "on_the_0_K_Fermi_surface": {"electron_phonon_coupling": 0.294, "transport_coupling": 0.331, "log_mean_phonon_meV": 12.6, "squared_plasma_energy_eV2": 85.7}}}, "no_result_at_295_K": {"PBEsol": "Its harmonic phonons have imaginary modes, of up to 3.7i meV, beside which the resistivity has no converged value. With any such modes left out, the bulk's mean came to 5.01 µΩ cm at 295 K, which may be far off.", "RPBE": "Its harmonic phonons have imaginary modes, of up to 3.6i meV, beside which the resistivity has no converged value. With any such modes left out, the bulk's mean came to 5.67 µΩ cm at 295 K, which may be far off."}, "no_result_at_373_K": {"PBEsol": "Its harmonic phonons have imaginary modes, of up to 3.7i meV, beside which the resistivity has no converged value. With any such modes left out, the bulk's mean came to 6.4 µΩ cm at 373 K, which may be far off.", "RPBE": "Its harmonic phonons have imaginary modes, of up to 3.6i meV, beside which the resistivity has no converged value. With any such modes left out, the bulk's mean came to 7.24 µΩ cm at 373 K, which may be far off."}, "no_result_at_673_K": {"PBEsol": "Its harmonic phonons have imaginary modes, of up to 3.7i meV, beside which the resistivity has no converged value. With any such modes left out, the bulk's mean came to 11.7 µΩ cm at 673 K, which may be far off.", "RPBE": "Its harmonic phonons have imaginary modes, of up to 3.7i meV, beside which the resistivity has no converged value. With any such modes left out, the bulk's mean came to 13.2 µΩ cm at 673 K, which may be far off."}, "mean_resistivity_at_295_K": {"over_copper's_in_the_same_functional": {"r²SCAN": 2.58}}, "convergence_in_r²SCAN_at_295_K": {"meshes": {"electrons": [16, 16, 16], "phonons": [4, 4, 4], "scattering": [16, 16, 16]}, "compared_with": "only a scattering mesh of half the divisions", "largest_change_of_the_resistivity_along_an_axis_percent": 0.6}, "notes_on_the_results": {"doubts": ["In r²SCAN the program warned that its phonons hadn't converged with their meshes.", "Its lattice has imaginary harmonic phonons at 295 K in PBEsol and RPBE, of up to 3.7i meV. Whether the real crystal keeps this structure wasn't calculated."]}, "run_times": ["r²SCAN relaxation of the crystal, with a search for lower electronic states, in the DFT code (4 atoms): 15 s on 32 vCPUs (AMD EPYC).", "PBEsol relaxation of the crystal, with a search for lower electronic states, in the DFT code (4 atoms): 11 s on 32 vCPUs (AMD EPYC).", "RPBE relaxation of the crystal, with a search for lower electronic states, in the DFT code (4 atoms): 17 s on 32 vCPUs (Intel Xeon).", "r²SCAN phonons and phonon-limited resistivity, in the DFT code, 2 runs (4 atoms): 362 to 419 s each on 32 vCPUs (AMD EPYC 9755).", "PBEsol phonons and phonon-limited resistivity, in the DFT code, 2 runs (4 atoms): 204 to 239 s each on 32 vCPUs (AMD EPYC 9755, Intel Xeon).", "RPBE phonons and phonon-limited resistivity, in the DFT code, 2 runs (4 atoms): 197 to 248 s each on 32 vCPUs (Intel Xeon)."]}